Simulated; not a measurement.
{"formula": "BaSbO2I", "space_group": "Cmcm", "property": "Bader charges", "method": {"name": "r²SCAN+rVV10, with Bader's analysis of the density", "program": "our DFT code", "known_error": "In our tests on over 100 crystals, our DFT code's and VASP's mean charges of an element differed by 0.01 e in the median, and by about 0.3 e at most, in perchlorates, where our DFT code's match a calculation with all the electrons."}, "notes": ["A Bader charge is not an oxidation state: in a salt it's usually smaller, and in an alloy it also counts how the atoms share the space.", "Our own script averages the atoms' charges, and gives any maximum of the density on a bond between two like atoms of a non-metal or metalloid to those atoms.", "The values leave out spin–orbit coupling.", "The remaining notes are on the crystal's structure and ground state.", "The gap in r²SCAN+rVV10 is typically 20 to 30% too narrow, by our tests."], "values": {"mean_charges_e": {"Ba": 1.57, "Sb": 1.85, "O": -1.34, "I": -0.74}, "mean_basin_volumes_Å3": {"Ba": 25.3, "Sb": 20.9, "O": 15.0, "I": 44.5}}, "structure": {"cell": {"a": 6.032, "b": 14.195, "c": 5.642}, "sites": [["Ba", "4c", 0, 0.1075, 0.25], ["Sb", "4c", 0, 0.4369, 0.25], ["O", "8e", 0.2875, 0, 0], ["I", "4c", 0, 0.75, 0.25]], "relaxed_in": "r²SCAN+rVV10", "starting_structure": "a calculated one, made by putting other elements into a structure from the Materials Project or the Crystallography Open Database and relaxing it with the learned potential PET-OMat"}, "ground_state": {"method": "r²SCAN+rVV10", "program": "our DFT code", "energy_above_hull_meV_per_atom": 0, "magnetic_order": "none"}, "run_times": {"this_property": ["Our DFT code, r²SCAN+rVV10 single point with Bader charges (10 atoms, 160 k-points): 40 s on 4 vCPUs (Intel Xeon)."]}}